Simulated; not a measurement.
{"formula": "Ag3PtCl8", "space_group": "C222", "property": "orbital make-up of the electronic states", "method": {"name": "r²SCAN+rVV10, with Löwdin's projections of the states", "program": "our DFT code", "known_error": "In our tests on 61 crystals, our DFT code and VASP agreed within 0.05 eV on a centre and 1 point on a share nine times in ten, but another choice of orbitals often changes a share by 10 to 60% of itself, and typically moves a centre by 0.1 eV, or by 0.3 for an early metal's d and 0.7 for a metal's p."}, "notes": ["Our DFT code projects the states on free atoms' orbitals, made orthogonal by Löwdin's method, and our own script averages over energy, so counts and shares are approximate.", "A shell's centre is the mean energy of the middle 80% of its filled states, over all its element's atoms, and its marks are the means around their 10% and 90% points. Its count includes its share of the bonds, so a formally empty shell has one too.", "Energies are from the Fermi level, and states are counted down to −12 eV, or −17 for Cl 3p. A shell may have gaps between its marks, so its centre is a mean and needn't be a level. Weight in a distant band can pull a mark far out, and the centre too.", "Densities of states are of both spins, and are converged to about 5%, except beside narrow peaks and in dips. Those at the Fermi level are averaged over about 0.1 eV, so beside a steep edge they take in its tail.", "The rest of the states lies in shells that aren't named, such as most elements' outer s, or in no orbital, as between the atoms. Most metals' empty p shells aren't projected on, so their neighbours' counts and shares take in part of that weight.", "These states are calculated without spin–orbit coupling, which would split Pt 5d.", "The remaining notes are on the crystal's structure and ground state.", "Without a U, r²SCAN+rVV10 can turn an insulating oxide or halide with moments into a metal.", "r²SCAN+rVV10 can give a metal moments that are too large, or that the real one lacks, and can choose the wrong order."], "values": {"filled_shells": {"Ag 4d": {"electrons_per_atom": 9.8, "centre_eV": -2.49, "lower_mark_eV": -4.1, "upper_mark_eV": -0.8}, "Pt 5d": {"electrons_per_atom": 8.0, "centre_eV": -4.61, "lower_mark_eV": -6.2, "upper_mark_eV": -1.7}, "Cl 3p": {"electrons_per_atom": 5.4, "centre_eV": -3.06, "lower_mark_eV": -5.6, "upper_mark_eV": -0.9}}, "states_at_the_fermi_level_per_eV_per_atom": null, "mean_states_per_eV_per_atom_in_ranges_from_the_fermi_level": {"−1.5 to 0 eV": 0.83, "−0.3 to 0 eV": 0.77, "0 to 0.3 eV": 0.18, "0 to 1.5 eV": 0.26}, "shares_at_the_fermi_level_percent": {"Cl 3p": 53, "Ag 4d": 43, "Pt 5d": 2, "the rest": 2}, "states_at_the_fermi_level_per_eV_per_atom_of_its_element": null}, "structure": {"cell": {"a": 6.987, "b": 10.76, "c": 7.652}, "sites": [["Ag", "2a", 0, 0, 0], ["Ag", "4k", 0.25, 0.25, 0.7634], ["Pt", "2d", 0, 0, 0.5], ["Cl", "4g", 0, 0.2403, 0], ["Cl", "4h", 0, 0.2169, 0.5], ["Cl", "8l", 0.2408, -0.0041, 0.711]], "relaxed_in": "r²SCAN+rVV10", "starting_structure": "a calculated one from the Alexandria database"}, "ground_state": {"method": "r²SCAN+rVV10", "program": "our DFT code", "energy_above_hull_meV_per_atom": 27, "magnetic_order": "ferromagnetic"}, "notes_on_the_results": {"notes": ["No value is given for the states at the Fermi level, since the states vary too steeply with energy there for an average to describe them.", "Within 1.5 eV of the Fermi level the density of states, per eV and atom and averaged over about 0.1 eV, is highest (1.30) at −1.20 eV. Unaveraged, it is under 0.002, as in a gap or a very light band, from about +0.63 to +1.03 eV.", "The remaining notes are on the crystal's structure and ground state.", "The ground state's Fermi level lies about 0.6 eV below a gap of about 0.4 eV, with 1 hole between them for every 12 atoms."]}, "run_times": {"this_property": ["Our DFT code, r²SCAN+rVV10 single point with density of states, 2 runs (12 atoms, 1,089-point k-mesh for the density of states, spin-polarised): 4.3 min (180 k-points) and 5.6 min (567 k-points) on 16 vCPUs (Intel Xeon)."]}}